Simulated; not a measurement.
{"formula": "C5H5F5O2Zn", "space_group": "P-1", "property": "relaxed structure and formation energy", "method": {"name": "r²SCAN+rVV10", "program": "dft", "known_error": "On molecular and organic crystals with hydrogen in our tests, none with a Hubbard U, it put 14 formation energies 0.1 eV per atom below their measured enthalpies, and made volumes 5% too small, on average. Its competing phases and elements may have used any of our builds. Put on one zero, their energies agreed within 0.13 meV per atom in nine of ten, but about one magnetic run in fifty ended in another state."}, "notes": ["The hull is built from a list of measured and predicted phases of these elements, in the same method. Most of those were relaxed by a learned potential and then loosely by DFT, which in a few left the potential's cell as it was.", "The formation energy leaves out zero-point energy, which matters with so much hydrogen.", "An organic compound can lie far above the hull and still keep, since its bonds change only over high barriers.", "The groups are judged by their atoms' distances, and leave out bonds to metals.", "A label such as Zn1 counts that element's sites, in the structure's order.", "The formation energy is relative to hcp Zn, H₂ molecules, graphite, O₂ molecules and F₂ molecules.", "Our list of phases has no other structure of this formula, so none was compared.", "The gap in r²SCAN+rVV10 is typically 20 to 30% too narrow, by our tests."], "caution": "Some of these results are doubtful; see the notes after them.", "structure": {"cell": {"a": 9.345, "b": 9.309, "c": 9.716, "alpha": 63.23, "beta": 84.11, "gamma": 84.44}, "sites": [["Zn", "2i", 0.0785, 0.3812, 0.1691], ["Zn", "2i", 0.4128, 0.3198, 0.0947], ["H", "2i", 0.0495, 0.1063, 0.1941], ["H", "2i", 0.0815, 0.0904, 0.3752], ["H", "2i", 0.1765, 0.9701, 0.6291], ["H", "2i", 0.1723, 0.7989, 0.5981], ["H", "2i", 0.2061, 0.7773, 0.7813], ["H", "2i", 0.3285, 0.1287, 0.3706], ["H", "2i", 0.4013, 0.3733, 0.3923], ["H", "2i", 0.502, 0.1999, 0.5129], ["H", "2i", 0.4202, 0.6627, 0.6651], ["H", "2i", 0.4919, 0.9129, 0.6775], ["C", "2i", 0.0205, 0.1606, 0.2733], ["C", "2i", 0.1415, 0.8467, 0.6818], ["C", "2i", 0.1728, 0.2546, 0.6993], ["C", "2i", 0.1925, 0.4205, 0.6932], ["C", "2i", 0.2146, 0.4091, 0.854], ["C", "2i", 0.2837, 0.6335, 0.0888], ["C", "2i", 0.2961, 0.8026, 0.079], ["C", "2i", 0.313, 0.7972, 0.2378], ["C", "2i", 0.4291, 0.1853, 0.3138], ["C", "2i", 0.4804, 0.2787, 0.3925], ["O", "2i", 0.1139, 0.461, 0.9184], ["O", "2i", 0.1697, 0.5689, 0.1557], ["O", "2i", 0.3336, 0.3454, 0.9048], ["O", "2i", 0.3868, 0.5775, 0.0308], ["F", "2i", 0.0743, 0.5166, 0.6334], ["F", "2i", 0.0681, 0.1814, 0.8055], ["F", "2i", 0.137, 0.2746, 0.5619], ["F", "2i", 0.1783, 0.8968, 0.0185], ["F", "2i", 0.1938, 0.7513, 0.33], ["F", "2i", 0.294, 0.1618, 0.7347], ["F", "2i", 0.3074, 0.4834, 0.5954], ["F", "2i", 0.3408, 0.9433, 0.2183], ["F", "2i", 0.4227, 0.6937, 0.304], ["F", "2i", 0.4129, 0.873, 0.9864]], "relaxed_in": "r²SCAN+rVV10", "before_relaxation": {"source": "a measured one from the Crystallography Open Database", "space_group": "P-1", "cell": {"a": 9.532, "b": 9.725, "c": 10.13, "alpha": 62.43, "beta": 87, "gamma": 88.44}, "sites": [["Zn", "2i", 0.0707, 0.3863, 0.165], ["Zn", "2i", 0.4176, 0.3259, 0.0978], ["H", "2i", 0.0433, 0.1085, 0.2405], ["H", "2i", 0.0615, 0.1301, 0.386], ["H", "2i", 0.169, 0.955, 0.619], ["H", "2i", 0.1739, 0.7909, 0.6179], ["H", "2i", 0.1935, 0.7993, 0.77], ["H", "2i", 0.3369, 0.1201, 0.3414], ["H", "2i", 0.345, 0.3103, 0.4144], ["H", "2i", 0.4576, 0.1822, 0.5101], ["H", "2i", 0.4911, 0.6609, 0.6312], ["H", "2i", 0.4958, 0.8871, 0.6736], ["C", "2i", 0.0133, 0.1715, 0.2908], ["C", "2i", 0.1449, 0.8449, 0.676], ["C", "2i", 0.154, 0.2544, 0.73], ["C", "2i", 0.1771, 0.4139, 0.7178], ["C", "2i", 0.1994, 0.4084, 0.8701], ["C", "2i", 0.2985, 0.6235, 0.0902], ["C", "2i", 0.3198, 0.7838, 0.0828], ["C", "2i", 0.3342, 0.7743, 0.2365], ["C", "2i", 0.4232, 0.1839, 0.3102], ["C", "2i", 0.4347, 0.2607, 0.4097], ["O", "2i", 0.1054, 0.4575, 0.9268], ["O", "2i", 0.1849, 0.5618, 0.1493], ["O", "2i", 0.3151, 0.351, 0.921], ["O", "2i", 0.3962, 0.572, 0.0374], ["F", "2i", 0.0602, 0.5022, 0.6555], ["F", "2i", 0.0615, 0.1759, 0.839], ["F", "2i", 0.1085, 0.2663, 0.6015], ["F", "2i", 0.2077, 0.8738, 0.0193], ["F", "2i", 0.2152, 0.7307, 0.3181], ["F", "2i", 0.2749, 0.1749, 0.7573], ["F", "2i", 0.2861, 0.4828, 0.6228], ["F", "2i", 0.3688, 0.9115, 0.2228], ["F", "2i", 0.433, 0.6704, 0.3103], ["F", "2i", 0.4339, 0.8536, 0.9979]]}}, "values": {"formation_energy_eV_per_atom": -0.953, "energy_above_hull_meV_per_atom": 354, "cohesive_energy_eV_per_atom": 4.4, "band_gap_eV": 3.38, "gap_is_direct": false, "least_direct_gap_eV": 3.4, "density_g_per_cm3": 2.28, "volume_Å3_per_atom": 10.41, "magnetic_order": "none", "covalent_groups_of_non_metals_per_formula_unit": {"C2H5": 1, "C3F5O2": 1}, "dimensions_of_bonding": 1, "is_polar": false, "nearest_neighbours_Å": {"H–C": 1.09, "C–O": 1.24, "C–F": 1.33, "Zn–C": 1.94}, "neighbours": {"Zn1": "1 C at 1.94 Å and 3 O (1 at 1.96, 1 at 2.19 and 1 at 2.20 Å) [ZnCO₃, with angles of 78 to 154°]", "Zn2": "1 C at 1.94 Å, 3 O (1 at 1.96, 1 at 2.18 and 1 at 2.19 Å) and 1 F at 2.63 Å", "H1, H2, H3, H4, H5, H6, H7, H8, H9 and H10": "1 C at 1.09 to 1.10 Å", "C1 and C9": "2 H at 1.09 to 1.10 Å (106° apart), 1 C at 1.52 to 1.53 Å and 1 Zn at 1.94 Å (C–C–Zn 112°)", "C2 and C10": "3 H at 1.09 Å and 1 C at 1.52 to 1.53 Å", "C3 and C8": "3 F at 1.33 to 1.34 Å and 1 C at 1.55 Å", "C4 and C7": "2 F at 1.34 to 1.35 Å (108° apart) and 2 C at 1.55 Å", "C5 and C6": "2 O at 1.24 to 1.26 Å (128° apart) and 1 C at 1.55 Å", "O1 and O4": "1 C at 1.25 to 1.26 Å and 2 Zn at 2.18 to 2.20 Å", "O2 and O3": "1 C at 1.24 to 1.25 Å and 1 Zn at 1.96 Å (C–O–Zn 128 to 133°)", "F1, F2, F3, F4, F5, F6, F7, F8 and F9": "1 C at 1.33 to 1.35 Å", "F10": "1 C at 1.35 Å and 1 Zn at 2.63 Å (C–F–Zn 114°)"}, "shortest_distances_of_other_pairs_Å": {"Zn–Zn": 3.19}, "lowest_mixture_of_other_formulas": [{"formula": "(H3O)(HF)3F", "space_group": "P-1", "share_of_atoms": 0.306, "formation_energy_eV_per_atom": -1.541, "structure_is_from": "the Materials Project"}, {"formula": "C", "share_of_atoms": 0.25}, {"formula": "(H3O)(HF)F", "space_group": "P2_1/c", "share_of_atoms": 0.194, "formation_energy_eV_per_atom": -1.46, "structure_is_from": "the Materials Project"}, {"formula": "ZnF2", "space_group": "P4_2/mnm", "share_of_atoms": 0.167, "formation_energy_eV_per_atom": -2.619, "structure_is_from": "the Materials Project"}, {"formula": "CO2", "space_group": "Pa-3", "share_of_atoms": 0.083, "formation_energy_eV_per_atom": -1.384, "structure_is_from": "the Materials Project"}], "energy_above_that_mixture_meV_per_atom": 354}, "measured": ["Measured at 150 K: a = 9.532 Å, b = 9.725 Å, c = 10.130 Å, α = 62.43°, β = 87.00° and γ = 88.44° (Inorganic Chemistry, 2013; COD 4334761). The relaxed volume is 9.8% smaller. In the measured cell, the relaxed fractional coordinates put the farthest atom 0.77 Å from its measured place."], "notes_on_the_results": {"notes": ["DFT reaches this structure both by itself and after a learned potential has taken the relaxation's first steps. No distortion of lower symmetry was looked for, except any that an order of spins or orbitals brings, so the crystal may be unstable against one.", "The crystal's relaxation moved far from the starting structure.", "Its volume ends 10% smaller than in the measured structure from which it began. The calculation leaves out thermal and zero-point expansion.", "Through its 3 O, Zn1 shares an edge with 1 Zn. Through its 3 O and 1 F, Zn2 shares an edge with 1 Zn. That count leaves out C.", "The strongest bonds, judged by their lengths, form chains, and the shortest contact between those is H–H at 2.42 Å. Between atoms other than H it is F–F at 2.71 Å.", "No moments survive from a start with parallel spins.", "The band gap is indirect, from Γ to the zone-boundary point k = (0.5, 0.5, 0). The least direct gap lies at a point near k = (−0.22, 0.47, 0.24). Here k is in the reciprocal axes of the conventional cell."]}, "run_times": {"relaxation_and_ground_state": ["The learned potential PET-MAD, first guess at the structure, which DFT may not use (72 atoms): 45 s on 4 vCPUs (AMD EPYC).", "r²SCAN+rVV10 single point, 2 runs (72 atoms, 18 k-points, spin-polarised): 22 to 23 s each on 16 vCPUs (AMD EPYC).", "r²SCAN+rVV10 relaxation, 5 runs (72 atoms): from 13 s (18 k-points, 2 steps) to 55 s (18 k-points, 13 steps) on 16 vCPUs (AMD EPYC), summing to 2.4 min.", "r²SCAN+rVV10 single point with band energies, 2 runs (72 atoms, 18 k-points): 45 s (bands at 95 k-points) and 45 s (bands at 61 k-points) on 16 vCPUs (AMD EPYC).", "Together these used 78 vCPU-minutes."]}}